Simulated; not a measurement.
{"series": "A free film of θ (C2/m) Al2O3 with (100) faces, 6 layers of cations thick, in a 2×1 cell, at its crystal's own lattice, with n × (O replaced by 2 F) on each face of the cell", "what_changes": "the number n", "about": "These values are gathered from the members' own records, and the series may have further members that aren't given here. A pair of members is compared in the methods that have both. The methods disagree on it if two put it in opposite orders, each by more than any stated margin, and it's otherwise too close to tell if one is within that margin. Signs are counted likewise. A percentage is null where the mean size is within the margin. Agreement between methods doesn't show that they're right.", "quantities": [{"quantity": "the mean surface energy of its two faces, against free HF and H2O at 0 K, in J/m²", "methods_and_checks": ["Single points, in VASP unless another code is named, on r²SCAN+rVV10 structures that the learned potential PET-MAD searched, at 0 K with static nuclei. One-shot HSE06 is HSE06's energy and levels on r²SCAN+rVV10's orbitals, without self-consistency. It hasn't been checked against measurements. A search with twice the effort, from another seed, found a lower form, by over 0.02 J/m², in 3 of 34 films with an ending or moved ions that keep their phase. The largest gain was 0.09 J/m², or 8% of their mean surface energy. The records give the forms so found, but a film with no such start may have missed as much."], "members": [{"member": "n = 1", "note": "The bare film that its change counts from lies on another cut of the crystal, so that change includes rearranging the film from one cut to the other.", "r²SCAN+rVV10": 0.591, "r²SCAN": 0.404, "PBEsol": 0.428, "LDA": 0.533, "one-shot HSE06": 0.362}, {"member": "n = 2", "note": "The bare film that its change counts from lies on another cut of the crystal, so that change includes rearranging the film from one cut to the other.", "r²SCAN+rVV10": -0.435, "r²SCAN": -0.588, "PBEsol": -0.449, "LDA": -0.507, "one-shot HSE06": -0.518}], "agreement": {"margin": 0.02, "all methods": {"on_each_member's_sign": {"agree": 2, "disagree": 0}, "on_each_pair's_order": {"agree": 1, "disagree": 0}}, "r²SCAN against r²SCAN+rVV10": {"on_each_member's_sign": {"agree": 2, "disagree": 0}, "on_each_pair's_order": {"agree": 1, "disagree": 0}, "mean_difference": -0.17, "mean_absolute_difference_as_percent_of_the_mean_size": 33.1, "mean_absolute_difference_in_changes_between_members_as_percent_of_their_mean_size": 3.3}, "PBEsol against r²SCAN+rVV10": {"on_each_member's_sign": {"agree": 2, "disagree": 0}, "on_each_pair's_order": {"agree": 1, "disagree": 0}, "mean_difference": -0.0885, "mean_absolute_difference_as_percent_of_the_mean_size": 17.3, "mean_absolute_difference_in_changes_between_members_as_percent_of_their_mean_size": 14.5}, "LDA against r²SCAN+rVV10": {"on_each_member's_sign": {"agree": 2, "disagree": 0}, "on_each_pair's_order": {"agree": 1, "disagree": 0}, "mean_difference": -0.065, "mean_absolute_difference_as_percent_of_the_mean_size": 12.7, "mean_absolute_difference_in_changes_between_members_as_percent_of_their_mean_size": 1.4}, "one-shot HSE06 against r²SCAN+rVV10": {"on_each_member's_sign": {"agree": 2, "disagree": 0}, "on_each_pair's_order": {"agree": 1, "disagree": 0}, "mean_difference": -0.156, "mean_absolute_difference_as_percent_of_the_mean_size": 30.4, "mean_absolute_difference_in_changes_between_members_as_percent_of_their_mean_size": 14.2}}}, {"quantity": "the film's energy over the compound's usual crystal, against free HF and H2O at 0 K, in meV per cation", "methods_and_checks": ["Single points, in VASP unless another code is named, on r²SCAN+rVV10 structures that the learned potential PET-MAD searched, at 0 K with static nuclei. One-shot HSE06 is HSE06's energy and levels on r²SCAN+rVV10's orbitals, without self-consistency. It hasn't been checked against measurements. A search with twice the effort, from another seed, found a lower form, by over 0.02 J/m², in 3 of 34 films with an ending or moved ions that keep their phase. The largest gain was 0.09 J/m², or 8% of their mean surface energy. The records give the forms so found, but a film with no such start may have missed as much."], "members": [{"member": "n = 1", "note": "The bare film that its change counts from lies on another cut of the crystal, so that change includes rearranging the film from one cut to the other.", "r²SCAN+rVV10": 177.1, "r²SCAN": 123.0, "PBEsol": 167.3, "LDA": 218.0, "one-shot HSE06": 106.5}, {"member": "n = 2", "note": "The bare film that its change counts from lies on another cut of the crystal, so that change includes rearranging the film from one cut to the other.", "r²SCAN+rVV10": 3.2, "r²SCAN": -45.0, "PBEsol": 18.5, "LDA": 42.0, "one-shot HSE06": -42.6}], "agreement": {"margin": 3.0, "all methods": {"on_each_member's_sign": {"agree": 1, "disagree": 1}, "on_each_pair's_order": {"agree": 1, "disagree": 0}}, "r²SCAN against r²SCAN+rVV10": {"on_each_member's_sign": {"agree": 1, "disagree": 1}, "on_each_pair's_order": {"agree": 1, "disagree": 0}, "mean_difference": -51.1, "mean_absolute_difference_as_percent_of_the_mean_size": 56.7, "mean_absolute_difference_in_changes_between_members_as_percent_of_their_mean_size": 3.4}, "PBEsol against r²SCAN+rVV10": {"on_each_member's_sign": {"agree": 2, "disagree": 0}, "on_each_pair's_order": {"agree": 1, "disagree": 0}, "mean_difference": 2.75, "mean_absolute_difference_as_percent_of_the_mean_size": 13.9, "mean_absolute_difference_in_changes_between_members_as_percent_of_their_mean_size": 14.4}, "LDA against r²SCAN+rVV10": {"on_each_member's_sign": {"agree": 2, "disagree": 0}, "on_each_pair's_order": {"agree": 1, "disagree": 0}, "mean_difference": 39.9, "mean_absolute_difference_as_percent_of_the_mean_size": 44.2, "mean_absolute_difference_in_changes_between_members_as_percent_of_their_mean_size": 1.2}, "one-shot HSE06 against r²SCAN+rVV10": {"on_each_member's_sign": {"agree": 1, "disagree": 1}, "on_each_pair's_order": {"agree": 1, "disagree": 0}, "mean_difference": -58.2, "mean_absolute_difference_as_percent_of_the_mean_size": 64.6, "mean_absolute_difference_in_changes_between_members_as_percent_of_their_mean_size": 14.3}}}, {"quantity": "the film's gap, in eV", "methods_and_checks": ["Single points, in VASP unless another code is named, on r²SCAN+rVV10 structures that the learned potential PET-MAD searched, at 0 K with static nuclei. One-shot HSE06 is HSE06's energy and levels on r²SCAN+rVV10's orbitals, without self-consistency. The crystals' ionisation energies in HSE06, one-shot or self-consistent, against 9 from photoemission on oxides and GaN: 7% off on average (our mark is 10%), and 3 are too large in size; the changes between them are 71% off (mark 50%), and 24 of 27 go the right way. This missed our marks. A search with twice the effort, from another seed, found a lower form, by over 0.02 J/m², in 3 of 34 films with an ending or moved ions that keep their phase. The largest gain was 0.09 J/m², or 8% of their mean surface energy. The records give the forms so found, but a film with no such start may have missed as much. One-shot gaps are wider than self-consistent ones by 10% in TiO2, 32% in CeO2, and within 5% of them in our other compounds that had both."], "members": [{"member": "n = 1", "note": "The bare film that its change counts from lies on another cut of the crystal, so that change includes rearranging the film from one cut to the other.", "r²SCAN+rVV10": 5.1, "one-shot HSE06": 6.15}, {"member": "n = 2", "note": "The bare film that its change counts from lies on another cut of the crystal, so that change includes rearranging the film from one cut to the other.", "r²SCAN+rVV10": 5.2, "one-shot HSE06": 6.27}], "agreement": {"margin": 0.05, "one-shot HSE06 against r²SCAN+rVV10": {"on_each_member's_sign": {"agree": 2, "disagree": 0}, "on_each_pair's_order": {"agree": 1, "disagree": 0}, "mean_difference": 1.06, "mean_absolute_difference_as_percent_of_the_mean_size": 20.6, "mean_absolute_difference_in_changes_between_members_as_percent_of_their_mean_size": 20.0}}}, {"quantity": "the crystal's ionisation energy through the film's faces, as their mean, in eV", "methods_and_checks": ["Single points, in VASP unless another code is named, on r²SCAN+rVV10 structures that the learned potential PET-MAD searched, at 0 K with static nuclei. One-shot HSE06 is HSE06's energy and levels on r²SCAN+rVV10's orbitals, without self-consistency. The crystals' ionisation energies in HSE06, one-shot or self-consistent, against 9 from photoemission on oxides and GaN: 7% off on average (our mark is 10%), and 3 are too large in size; the changes between them are 71% off (mark 50%), and 24 of 27 go the right way. This missed our marks. A search with twice the effort, from another seed, found a lower form, by over 0.02 J/m², in 3 of 34 films with an ending or moved ions that keep their phase. The largest gain was 0.09 J/m², or 8% of their mean surface energy. The records give the forms so found, but a film with no such start may have missed as much. One-shot gaps are wider than self-consistent ones by 10% in TiO2, 32% in CeO2, and within 5% of them in our other compounds that had both."], "members": [{"member": "n = 1", "note": "The bare film that its change counts from lies on another cut of the crystal, so that change includes rearranging the film from one cut to the other.", "r²SCAN+rVV10": 9.29, "one-shot HSE06": 10.13}, {"member": "n = 2", "note": "The bare film that its change counts from lies on another cut of the crystal, so that change includes rearranging the film from one cut to the other.", "r²SCAN+rVV10": 7.88, "one-shot HSE06": 8.73}], "agreement": {"margin": 0.05, "one-shot HSE06 against r²SCAN+rVV10": {"on_each_member's_sign": {"agree": 2, "disagree": 0}, "on_each_pair's_order": {"agree": 1, "disagree": 0}, "mean_difference": 0.845, "mean_absolute_difference_as_percent_of_the_mean_size": 9.8, "mean_absolute_difference_in_changes_between_members_as_percent_of_their_mean_size": 0.7}}}, {"quantity": "the energy of the change from the bare film, against free HF and H2O at 0 K, in eV for each (O replaced by 2 F)", "methods_and_checks": ["Single points, in VASP unless another code is named, on r²SCAN+rVV10 structures that the learned potential PET-MAD searched, at 0 K with static nuclei. One-shot HSE06 is HSE06's energy and levels on r²SCAN+rVV10's orbitals, without self-consistency. It hasn't been checked against measurements. A search with twice the effort, from another seed, found a lower form, by over 0.02 J/m², in 3 of 34 films with an ending or moved ions that keep their phase. The largest gain was 0.09 J/m², or 8% of their mean surface energy. The records give the forms so found, but a film with no such start may have missed as much."], "members": [{"member": "n = 1", "note": "The bare film that its change counts from lies on another cut of the crystal, so that change includes rearranging the film from one cut to the other.", "r²SCAN+rVV10": -0.828, "r²SCAN": -0.8, "PBEsol": -0.614, "LDA": -0.774, "one-shot HSE06": -0.638}, {"member": "n = 2", "note": "The bare film that its change counts from lies on another cut of the crystal, so that change includes rearranging the film from one cut to the other.", "r²SCAN+rVV10": -1.457, "r²SCAN": -1.408, "PBEsol": -1.199, "LDA": -1.444, "one-shot HSE06": -1.214}], "agreement": {"margin": 0.03, "all methods": {"on_each_member's_sign": {"agree": 2, "disagree": 0}, "on_each_pair's_order": {"agree": 1, "disagree": 0}}, "r²SCAN against r²SCAN+rVV10": {"on_each_member's_sign": {"agree": 2, "disagree": 0}, "on_each_pair's_order": {"agree": 1, "disagree": 0}, "mean_difference": 0.0385, "mean_absolute_difference_as_percent_of_the_mean_size": 3.4, "mean_absolute_difference_in_changes_between_members_as_percent_of_their_mean_size": 3.3}, "PBEsol against r²SCAN+rVV10": {"on_each_member's_sign": {"agree": 2, "disagree": 0}, "on_each_pair's_order": {"agree": 1, "disagree": 0}, "mean_difference": 0.236, "mean_absolute_difference_as_percent_of_the_mean_size": 20.7, "mean_absolute_difference_in_changes_between_members_as_percent_of_their_mean_size": 7.0}, "LDA against r²SCAN+rVV10": {"on_each_member's_sign": {"agree": 2, "disagree": 0}, "on_each_pair's_order": {"agree": 1, "disagree": 0}, "mean_difference": 0.0335, "mean_absolute_difference_as_percent_of_the_mean_size": 2.9, "mean_absolute_difference_in_changes_between_members_as_percent_of_their_mean_size": 6.5}, "one-shot HSE06 against r²SCAN+rVV10": {"on_each_member's_sign": {"agree": 2, "disagree": 0}, "on_each_pair's_order": {"agree": 1, "disagree": 0}, "mean_difference": 0.217, "mean_absolute_difference_as_percent_of_the_mean_size": 18.9, "mean_absolute_difference_in_changes_between_members_as_percent_of_their_mean_size": 8.4}}}, {"quantity": "the mean surface stress, in N/m", "methods_and_checks": ["Single points, in VASP unless another code is named, on r²SCAN+rVV10 structures that the learned potential PET-MAD searched, at 0 K with static nuclei. One-shot HSE06 is HSE06's energy and levels on r²SCAN+rVV10's orbitals, without self-consistency. It hasn't been checked against measurements. A search with twice the effort, from another seed, found a lower form, by over 0.02 J/m², in 3 of 34 films with an ending or moved ions that keep their phase. The largest gain was 0.09 J/m², or 8% of their mean surface energy. The records give the forms so found, but a film with no such start may have missed as much."], "members": [{"member": "n = 1", "note": "The bare film that its change counts from lies on another cut of the crystal, so that change includes rearranging the film from one cut to the other.", "r²SCAN+rVV10": 1.95}, {"member": "n = 2", "note": "The bare film that its change counts from lies on another cut of the crystal, so that change includes rearranging the film from one cut to the other.", "r²SCAN+rVV10": 2.03}]}]}